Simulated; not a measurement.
{"formula": "Hf2Pd2AlBi", "space_group": "I-42d", "property": "electric field gradients and quadrupole couplings", "method": {"name": "r²SCAN", "program": "dft", "known_error": "In our tests on 74 crystals, 83 quadrupole couplings of various elements lay typically 10% from the measured ones, and within 25% four times in five, though small ones can be far off."}, "notes": ["The gradients are for atoms at rest. Vzz is the tensor's principal value of largest size. A coupling is the size of eQVzz/h, for the isotope's tabulated quadrupole moment Q (Stone, IAEA, INDC(NDS)-0833, 2021, and for Bi arXiv:2503.19488). The gradients are calculated with harder PAW data than usual, which can change the gradients at elements other than Bi by about a tenth.", "Spin–orbit coupling is left out, which can move the gradients at and beside Hf and Bi. In our tests it moved some heavy elements' by next to nothing, and Bi's in Bi₂Se₃ by over half.", "The remaining notes are on the crystal's structure and ground state.", "Without spin–orbit coupling, the gap in r²SCAN of a compound of Pb, Bi or Po can be far wider than the real one, as it is in PbTe and Bi₂Te₃."], "caution": "Some of these results are doubtful; see the notes after them.", "structure": {"cell": {"a": 6.312, "c": 12.596}, "sites": [["Hf", "8c", 0, 0, 0.2441], ["Pd", "8d", 0.2341, 0.25, 0.125], ["Al", "4a", 0, 0, 0], ["Bi", "4b", 0, 0, 0.5]], "relaxed_in": "r²SCAN", "starting_structure": "a calculated one from the Open Quantum Materials Database"}, "values": {"sites": {"Hf": {"Vzz_1e21_V_per_m2": 11.0, "asymmetry": 0.96, "isotope": "177Hf", "quadrupole_coupling_size_MHz": 899, "highest_NQR_line_MHz": 174}, "Pd": {"Vzz_1e21_V_per_m2": null}, "Al": {"Vzz_1e21_V_per_m2": -0.34, "asymmetry": 0.0, "isotope": "27Al", "quadrupole_coupling_size_MHz": 1.22, "highest_NQR_line_MHz": 0.365}, "Bi": {"Vzz_1e21_V_per_m2": 4.46, "asymmetry": 0.0, "Vzz_axis": "along c", "isotope": "209Bi", "quadrupole_coupling_size_MHz": 45.5, "highest_NQR_line_MHz": 7.58}}}, "ground_state": {"method": "r²SCAN", "program": "dft", "energy_above_hull_meV_per_atom": 16, "magnetic_order": "none"}, "notes_on_the_results": {"notes": ["In 10²¹ V/m², Vzz comes out as −11.2 (asymmetry 0.82) at Pd. That isn't given as a value, since it's what is left of large parts that cancel, on which our codes have disagreed.", "By Löwdin's projections, Bi's p orbital along the axis of Vzz holds 1.23 electrons, and the two across it 1.23 each on average. These counts move charge from anions to cations, so they compare only between sites with like neighbours, and to about 0.03 electron. In our tests an imbalance of under 0.2 electron followed the gradient poorly.", "Where the asymmetry is near 1, Vzz's sign and axis say little."]}, "run_times": {"this_property": ["r²SCAN single point with electric field gradients (12 atoms, 147 k-points, 800 eV cutoff): 61 s on 4 vCPUs (AMD EPYC).", "r²SCAN single point (12 atoms, 147 k-points): 26 s on 4 vCPUs (AMD EPYC).", "Together these used 5.8 vCPU-minutes."]}}